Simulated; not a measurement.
{"formula": "Hf4SiC2S", "space_group": "P-6m2", "property": "Bader charges", "method": {"name": "r²SCAN, with Bader's analysis of the density", "program": "our DFT code", "known_error": "In our tests on over 100 crystals, our DFT code's and VASP's mean charges of an element differed by 0.01 e in the median, and by about 0.3 e at most, in perchlorates, where our DFT code's match a calculation with all the electrons."}, "notes": ["Sites are numbered by element in the order of the structure's list, and are given only where an element's atoms differ by 0.05 e or more.", "A Bader charge is not an oxidation state: in a salt it's usually smaller, and in an alloy it also counts how the atoms share the space.", "Our own script averages the atoms' charges, and gives any maximum of the density on a bond between two like atoms of a non-metal or metalloid to those atoms.", "Electrons between the atoms, as in an electride, count as an atom's unless the density has a maximum there.", "The values leave out spin–orbit coupling."], "structure": {"cell": {"a": 3.327, "c": 12.673}, "sites": [["Hf", "2g", 0, 0, 0.3568], ["Hf", "2h", "1/3", "2/3", 0.1618], ["Si", "1a", 0, 0, 0], ["C", "2i", "2/3", "1/3", 0.2607], ["S", "1d", "1/3", "2/3", 0.5]], "relaxed_in": "r²SCAN", "starting_structure": "a calculated one from the Open Quantum Materials Database"}, "values": {"mean_charges_e": {"Hf": 1.79, "Si": -1.23, "C": -2.24, "S": -1.42}, "charges_of_unlike_sites_e": {"Hf1": 1.86, "Hf2": 1.71}, "mean_basin_volumes_Å3": {"Hf": 12.6, "Si": 23.0, "C": 14.1, "S": 20.0}}, "ground_state": {"method": "r²SCAN", "program": "our DFT code", "energy_above_hull_meV_per_atom": 82, "magnetic_order": "none"}, "run_times": {"this_property": ["Our DFT code, r²SCAN single point with Bader charges (8 atoms, 900 k-points): 38 s on 4 vCPUs (AMD EPYC)."]}}